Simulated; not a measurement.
{"molecule": "Si(NiPr2)", "what": "The cross section and rate for the ionisation of (diisopropylamido)silicon by electrons, with its polarisability, in the gas", "formula": "C6H14NSi", "ligands": {"NiPr2": "diisopropylamido"}, "about": "Each species is calculated as one molecule in vacuum, in its lowest form found. Molecules are chosen to fill series, and some have never been made.", "series": ["The ions of SiX, in the gas", "The ions of SiHₙ(NiPr2), in the gas", "The ions of SiMeₙ(NiPr2), in the gas", "The ions of SiFₙ(NiPr2), in the gas", "The ions of SiClₙ(NiPr2), in the gas"], "method": {"structure": "The lowest form found of the neutral, a doublet, from starts that the learned potential OrbMol-v2 proposed. It was relaxed in ωB97X-D3(BJ), in PySCF.", "cross_section": "The binary-encounter-Bethe (BEB) model of Kim and Rudd (Phys. Rev. A 50, 3954), a formula with no fitted constant, on the binding and kinetic energies of Hartree–Fock orbitals from PySCF 2.15.1. Those are in def2-TZVP. The level with the largest share (96%) of the orbital that ωB97X-D3(BJ)'s ion lacks is moved to ωB97M-V's vertical ionisation energy, as is any that lies above that, and the others keep Hartree–Fock's energies, which are often too deep. The rates depend strongly on those levels, so they're rougher than the peak. It's the total over all the ions that a collision gives, but leaves out excitation followed by autoionisation. Orbitals of like energies are listed together. Atoms beyond Ne have that basis uncontracted, and SBKJC core potentials, after Huo and Kim (Chem. Phys. Lett. 319, 576). Ionisation from those cores is left out.", "on_G₀W₀'s_levels": "The same sum, on ωB97X-D3(BJ)'s orbitals in that basis, with their binding energies from PySCF's G₀W₀ (density-fitted, by analytic continuation), and with no level moved. Each estimates a band of the photoelectron spectrum, without spin–orbit coupling, though beyond about 20 eV a real band often breaks up into satellites. Levels that DFT puts deeper than 40 eV only keep DFT's energies, and are marked so. A level's make-up is Löwdin's, in the free atoms' orbitals. Each spin has levels of its own, which only roughly stand for the ion's multiplets.", "dipole_and_polarisability": "ωB97M-V without its VV10 term, in PySCF, with all electrons in x2c-TZVPPall and diffuse functions. The polarisability is the electronic part alone, from the dipole in small static fields."}, "checks_against_measurements": ["On 13 measured peak cross sections of main-group molecules (etchants, CO2 and halides of Si, Ga, Ge and Sn), BEB on Hartree–Fock's levels is off by a mean of 1.54 Å² (20.6%), and it misses the limits that were set beforehand (20% in values, 50% in their differences, and 85% of those with the right sign). Its mean signed error is -9.8%, and its largest is 3.71 Å². Its differences between related molecules are 38% off, and 10 of the 11 that are clearly not zero have the right sign. On those 13, BEB on G₀W₀'s levels is off by 22.7%, and misses the limits too. On 7 more (alcohols, oxides of nitrogen and C2H2), which are too few to judge, the two are off by 12.5% and 20.6%, or 16.1% and 19.5% with a rough value for SiMe4.", "The rates, and the cross sections away from the peak, aren't checked.", "On 240 measured photoelectron bands up to 20 eV, of 50 small closed-shell molecules with no metal (matched in order), G₀W₀ is off by a mean of 0.24 eV (1.6%) and at most 1.0 eV, which passes the limit of 3% that was set beforehand. On 58 measured first bands of closed shells, many with heavy atoms, G₀W₀ is off by a mean of 0.15 eV (1.3%) and at most 0.5 eV, which passes the limit of 3% that was set beforehand. Radicals' aren't checked.", "On 16 measured polarisabilities (of hydrides, halides, three metallocenes and OsO4), ωB97M-V is off by a mean of 0.31 Å³ (3.6%), which passes the limit of 6% that was set beforehand, as do its trends. It had no case like this one, so this counts as unchecked."], "vertical_ionisation_energy_eV": {"ωB97M-V": 6.05, "PBE0-D3(BJ)": 6.31, "r²SCAN-D4": 6.35, "B2GP-PLYP-D3(BJ)": 6.13, "CCSD(T)": 6.21}, "Hartree–Fock_orbitals_[binding_eV,kinetic_eV,electrons]": [[6.9, 14.0, 1, "moved to the ionisation energy"], [9.8, 18.2, 1], [10.0, 40.2, 1], [10.2, 42.1, 1], [10.9, 25.4, 1], [12.7, 33.2, 2], [13.1, 32.2, 4], [13.8, 32.0, 4], [14.6, 27.3, 4], [15.0, 27.6, 2], [15.3, 28.2, 2], [16.2, 27.4, 6], [17.4, 29.0, 2], [18.4, 29.0, 2], [21.1, 34.1, 2], [22.4, 34.6, 2], [25.5, 34.9, 4], [27.1, 39.6, 2], [29.0, 36.2, 2], [33.0, 44.0, 2], [305.7, 435.9, 12], [423.2, 601.9, 2]], "BEB_cross_section_Å²": {"8 eV": 0.707, "10 eV": 1.33, "12 eV": 2.26, "15 eV": 4.07, "20 eV": 8.64, "30 eV": 15.3, "50 eV": 20.6, "70 eV": 21.6, "100 eV": 20.7, "200 eV": 16.2, "500 eV": 9.36, "1000 eV": 5.64}, "its_peak": {"eV": 70, "Å²": 21.6}, "BEB_rate_coefficient_for_Maxwellian_electrons_m³_per_s": {"kT = 2 eV": {"value": 1.8e-15, "with_the_methods'_highest_and_lowest_ionisation_energies": [1.5e-15, 1.8e-15]}, "kT = 3 eV": {"value": 8.1e-15, "with_the_methods'_highest_and_lowest_ionisation_energies": [7.2e-15, 8.1e-15]}, "kT = 5 eV": {"value": 3.7e-14, "with_the_methods'_highest_and_lowest_ionisation_energies": [3.5e-14, 3.7e-14]}, "kT = 10 eV": {"value": 1.6e-13, "with_the_methods'_highest_and_lowest_ionisation_energies": [1.6e-13, 1.6e-13]}}, "on_G₀W₀'s_levels": {"G₀W₀_levels_[binding_eV,kinetic_eV,electrons,make-up]": [[6.5, 14.4, 1, "94% Si 3p"], [9.2, 41.5, 2, "60% N 2p"], [9.7, 22.8, 1, "43% Si 3s, 27% Si 3p"], [10.3, 27.4, 1, "32% Si 3s, 24% Si 3p"], [12.1, 32.7, 3, "51% C 2p, 37% H 1s"], [12.3, 34.5, 2, "73% C 2p, 25% H 1s"], [12.4, 29.1, 1, "50% C 2p, 34% H 1s"], [13.0, 32.7, 4, "57% C 2p, 30% H 1s"], [13.8, 28.0, 4, "60% C 2p, 37% H 1s"], [14.1, 28.0, 2, "48% C 2p, 33% H 1s"], [14.3, 28.9, 2, "70% C 2p, 27% H 1s"], [15.1, 27.8, 6, "60% C 2p, 24% H 1s"], [16.0, 29.7, 2, "53% C 2p"], [16.8, 30.0, 2, "54% C 2p, 20% H 1s"], [18.8, 34.1, 2, "25% C 2p, 22% H 1s"], [20.0, 35.3, 2, "29% C 2s, 27% H 1s"], [22.5, 35.8, 4, "48% C 2s, 33% H 1s"], [23.5, 40.5, 2, "39% C 2s, 22% H 1s"], [25.1, 37.2, 2, "61% C 2s, 20% H 1s"], [28.0, 44.4, 2, "38% N 2s, 31% C 2s"], [279.8, 435.5, 12, "99% C 1s", "DFT's"], [392.2, 601.4, 2, "100% N 1s", "DFT's"]], "BEB_cross_section_Å²": {"8 eV": 0.467, "10 eV": 1.15, "12 eV": 2.14, "15 eV": 4.59, "20 eV": 9.97, "30 eV": 17.4, "50 eV": 23.1, "70 eV": 23.9, "100 eV": 22.9, "200 eV": 17.7, "500 eV": 10.2, "1000 eV": 6.13}, "its_peak": {"eV": 68, "Å²": 23.9}, "BEB_rate_coefficient_for_Maxwellian_electrons_m³_per_s": {"kT = 2 eV": 1.5e-15, "kT = 3 eV": 8e-15, "kT = 5 eV": 4e-14, "kT = 10 eV": 1.8e-13}, "agreement": "Its first level, at 6.46 eV, is 7% above ωB97M-V's vertical ionisation energy. Its peak is 11% above that on Hartree–Fock's levels, and its rate at kT = 3 eV is 1% below theirs."}, "in_ωB97M-V": {"dipole_moment_D": 2.35, "mean_polarisability_Å³": 17.9}, "atoms_in_ωB97X-D3(BJ)_Å": "Si 0.000 0.000 0.000; C 2.485 -2.878 0.229; C 1.282 -2.259 0.944; C 0.615 -3.235 1.915; N 0.313 -1.676 -0.008; C -0.338 -2.630 -0.935; C 0.018 -2.311 -2.388; C -1.850 -2.664 -0.714; H 2.196 -3.746 -0.385; H 3.229 -3.226 0.964; H 2.967 -2.137 -0.427; H 1.652 -1.403 1.535; H 0.219 -4.123 1.397; H 1.342 -3.586 2.664; H -0.217 -2.745 2.443; H 0.056 -3.633 -0.706; H 1.109 -2.313 -2.531; H -0.363 -1.314 -2.663; H -0.426 -3.052 -3.073; H -2.086 -2.916 0.331; H -2.290 -1.678 -0.937; H -2.327 -3.410 -1.370", "run_times": ["ωB97X-D3(BJ) relaxations of a neutral species, with its vibrations, and its single points in four functionals and with spin–orbit coupling, and its ions at that structure, its Hartree–Fock orbitals and its dipole in small fields, in PySCF (22 atoms): 1,909 s on 8 vCPUs (Intel Xeon).", "ωB97X-D3(BJ) single points of a neutral and its cation, with the neutral's Hartree–Fock orbitals and G0W0 levels, in PySCF (22 atoms): 244 s on 8 vCPUs (AMD EPYC)."]}